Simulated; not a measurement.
{"formula": "Sc4Ru2Cu", "space_group": "R-3m", "property": "plasma frequency and Fermi velocity", "method": {"name": "r²SCAN", "program": "The DFT code and BoltzTraP2 26.3.1", "known_error": "In our tests on 28 metals, its plasma frequencies missed the measured ones by 13% in the median and were mostly too high, most of all in the magnets Fe and FeSn, at 1.7 and 2.6 times the measured."}, "notes": ["BoltzTraP2 interpolated the bands from 512 irreducible k-points. The sums over the Fermi surface are at 300 K, without spin–orbit coupling. The plasma frequency is Drude's, unscreened. All electrons are taken to have one mean free path λ, which isn't calculated. Correlations that make electrons heavier are left out."], "values": {"plasma_frequency_eV": 3.21, "rms_fermi_velocity_1e5_m_per_s": 3.09, "resistivity_times_mean_free_path_1e-16_ohm_m2": 16.5, "lowest_plasma_frequency_eV": 2.99, "highest_plasma_frequency_eV": 3.32, "resistivity_times_mean_free_path_along_best_axis_1e-16_ohm_m2": 15.6, "resistivity_times_mean_free_path_along_worst_axis_1e-16_ohm_m2": 18.9}, "structure": {"cell": {"a": 4.528, "c": 21.738}, "sites": [["Sc", "6c", 0, 0, 0.1284], ["Sc", "6c", 0, 0, 0.3794], ["Ru", "6c", 0, 0, 0.2538], ["Cu", "3a", 0, 0, 0]], "relaxed_in": "r²SCAN", "starting_structure": "a calculated one from the Alexandria database"}, "ground_state": {"method": "r²SCAN", "program": "dft", "energy_above_hull_meV_per_atom": 88, "magnetic_order": "none"}, "notes_on_the_results": {"notes": ["The plasma frequency is 3.32 eV in the ab plane and 2.99 along c, with a root mean square of 3.21. On their own k-mesh, these sums have 0.76 states per eV and atom at the Fermi level.", "The resistivity times λ is 15.6 × 10⁻¹⁶ Ω m² in the ab plane and 18.9 along c, with a harmonic mean of 16.5."]}, "run_times": {"this_property": ["r²SCAN single point with band energies, 2 runs (7 atoms, 392 k-points): 13 s (bands at 80 k-points) and 16 s (bands at 169 k-points) on 4 vCPUs (AMD EPYC).", "r²SCAN single point with band energies, 3 runs (7 atoms, 392 k-points): from 7 s to 13 s (both of those: bands at 320 k-points) on 16 vCPUs (AMD EPYC), summing to 29 s.", "BoltzTraP2, band interpolation and Boltzmann transport, 3 runs (7 atoms): from 3 s (4 bands, 80 irreducible k-points) to 5 s (5 bands, 512 irreducible k-points) on 4 vCPUs (AMD EPYC), summing to 11 s.", "Together these used 10 vCPU-minutes."]}}